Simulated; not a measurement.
{"material": "amorphous SiO₂/largely crystalline HfO₂ with an oxide layer of 75% P and 25% Ga", "family": "dipole layers between amorphous silica and largely crystalline hafnia", "design": {"dopant": "P", "codopant": "Ga", "share": 25}, "added_cations_1e14_per_cm2": {"Ga": 1.81, "P": 5.44}, "method": "Learned potentials made this structure. NEP89 quenched the two films, and PET-MAD relaxed them, and then, with every mass set to 25 u, melted the middle of the stack at 5000 K, held it at 3200 K for 4.5 ps, cooled it to 1400 K in 9 ps and then to 100 K, and relaxed it. r²SCAN at 500 eV (PAW, Γ point, dipole correction) then relaxed it for up to 12 steps, towards 0.12 eV/Å. Atoms tagged 0 stayed where the potentials put them, and those tagged 2 moved as one body. The undoped stacks' and crystalline oxides' values were calculated beforehand in the DFT code, with the same PAW files. A threshold shift is the vacuum step of a blank, which is the same stack with a layer of HfO₂, less this stack's. In trials with P alone, no chain of bonds joined the silica to the hafnia in 3 of 16 cells. The shift of such a cell is that of two separate faces with the oxide between them, and not of a bonded gate stack.", "check_against_measurements": "This method missed its check: for six elements, differences between mean shifts were 0.32 V off, where 0.25 was allowed and predicting no change gives 0.44. That supports a large change's direction, and not its size. The other quantities are unchecked. No measured shift was compared for Ga. No measured shift was compared for P.", "limits": "There is no silicon channel, gate metal or fixed charge, and the layer was put at the interface by hand. The potentials have no explicit long-range electrostatics. PET-MAD's energies favour large dipoles more than r²SCAN's do, so it probably exaggerates differences between layers. The slab's free faces can set its gap. The melt's height is fixed by an assumed volume for each oxide, which the added thickness mostly repeats.", "note": "This is one small glass. Its step scatters from glass to glass by 0.6 to 1.2 V, depending on the layer, so only the mean of many is a prediction. A state's shares are as the DFT code divides it among the atoms, and another division would give other shares.", "zero_of_the_shifts": "The blank only adds HfO₂ to HfO₂, which should shift nothing, yet its vacuum step lies 0.26 ± 0.05 V from that of the stack with no layer, for an unknown cause. So the zero of these shifts is unsure by about that much, and those from the blank were mostly more negative than the measured ones.", "threshold_shift_of_all_cells_V": {"mean": -0.287, "standard_error": 0.1, "cells": 124, "mean_from_the_stack_with_no_layer": -0.021}, "r2SCAN": {"vacuum_step_hafnia_less_silica_eV": -0.716, "slab_gap_eV": 3.895, "highest_filled_state_shares": {"Si": 0.03, "O": 0.95, "Hf": 0.0, "P": 0.0, "Ga": 0.01}, "lowest_empty_state_shares": {"Si": 0.0, "O": 0.46, "Hf": 0.54, "P": 0.01, "Ga": 0.0}, "threshold_shift_V": 0.32, "largest_force_left_eV_per_angstrom": 0.099, "dopants": {"Ga": {"effective_coordination_number": 3.82, "oxygen_bond_angstrom": 1.861, "share_of_its_oxygens_on_Si": 0.25, "share_of_its_oxygens_on_Hf": 0.38}, "P": {"effective_coordination_number": 3.86, "oxygen_bond_angstrom": 1.535, "share_of_its_oxygens_on_Si": 0.1, "share_of_its_oxygens_on_Hf": 0.57}}, "Si_O_Si_bridges": 45, "oxygens_on_one_Si": 6, "O_O_bonds": 0}, "structure_from_the_learned_potentials": {"cell_angstrom": [10.5, 10.5, 31.0], "elements": "Si O O Si Si Si Si O O Si Si O Si O O O O O O Si O O Si O O O O Si O Si O Si O O O O O O Si O O O Si O Si O Si Si O Si O Si Si O O Si O O O O O O O Si O Si O O O O O O O O O O Hf O O O O O O Hf Hf O Hf Hf Hf Hf O Hf O O Hf Hf Hf O O O O O O Hf Hf O O O O O O O Hf O O Hf O O O O O Hf O Hf O O O O O O O Hf O Hf O Hf Hf O O O Hf O Hf Hf P P P O O O O O P O Ga O O O O O O P O Ga O P O O O O", "tags": "11100111110010101000110110011010100010101011100001110010100110110111010111121121121111111211121121112122112111212211122121112212122112112111221111111111111111111111111111", "positions_angstrom": [[0.423, 2.764, 12.621], [4.19, 4.246, 10.942], [2.992, 7.932, 11.607], [3.596, 3.694, 6.703], [5.059, 10.08, 8.523], [7.506, 4.755, 12.093], [0.186, 7.139, 14.69], [9.904, 9.636, 12.538], [0.548, 3.802, 13.902], [1.493, 7.301, 11.712], [6.963, 6.134, 8.29], [6.933, 4.547, 8.581], [9.752, 9.241, 11.008], [4.485, 0.013, 5.312], [6.17, 4.152, 12.775], [4.47, 0.942, 7.826], [0.433, 8.108, 10.805], [0.477, 1.61, 7.97], [4.698, 9.013, 7.375], [1.615, 8.083, 7.162], [3.806, 4.621, 13.621], [10.154, 5.698, 9.451], [4.222, 6.594, 6.656], [0.079, 3.675, 11.33], [7.861, 3.833, 10.812], [10.227, 4.294, 7.312], [6.672, 10.283, 8.689], [4.142, 9.045, 11.319], [0.978, 7.213, 13.286], [5.058, 1.201, 6.309], [8.701, 4.604, 13.102], [3.952, 9.093, 5.911], [9.978, 10.358, 9.814], [4.401, 7.62, 5.375], [2.312, 8.982, 5.952], [0.42, 6.954, 7.089], [9.942, 8.442, 15.226], [8.428, 6.353, 7.588], [4.256, 3.116, 9.719], [5.656, 6.439, 7.398], [9.72, 1.804, 13.018], [4.059, 3.789, 8.25], [3.225, 1.421, 11.836], [3.334, 1.879, 10.262], [7.189, 3.25, 9.472], [4.502, 2.638, 5.859], [7.608, 0.792, 7.79], [0.862, 3.185, 7.787], [8.03, 2.126, 8.662], [6.963, 7.672, 11.012], [2.805, 4.2, 15.904], [0.679, 4.754, 10.306], [9.959, 5.845, 7.828], [2.048, 3.235, 6.686], [8.254, 8.615, 10.874], [10.395, 0.1, 8.223], [6.688, 7.117, 9.523], [1.39, 3.783, 9.213], [3.802, 5.15, 6.054], [4.245, 9.592, 9.798], [4.338, 2.266, 12.677], [8.996, 0.065, 7.361], [9.794, 5.856, 14.993], [4.658, 3.818, 12.44], [0.916, 9.347, 7.962], [9.59, 4.364, 14.399], [5.774, 2.545, 9.812], [5.615, 8.406, 11.599], [6.688, 1.162, 6.474], [1.611, 5.782, 11.142], [2.917, 7.122, 7.57], [7.265, 6.332, 11.869], [1.233, 0.82, 21.39], [9.613, 0.579, 18.316], [9.404, 7.548, 21.852], [6.87, 0.348, 25.688], [8.607, 8.086, 19.999], [1.304, 0.043, 14.485], [8.799, 6.124, 24.048], [1.112, 9.86, 16.974], [9.072, 2.465, 20.919], [10.064, 4.084, 23.306], [9.375, 0.514, 15.65], [8.289, 0.913, 19.801], [9.523, 9.307, 16.997], [2.721, 8.908, 19.146], [2.804, 7.432, 20.594], [5.802, 5.917, 20.841], [0.2, 2.375, 22.235], [5.397, 5.925, 24.557], [3.803, 5.552, 20.965], [5.81, 2.395, 22.577], [4.915, 7.845, 20.082], [3.71, 9.516, 24.516], [5.751, 9.813, 20.969], [10.474, 6.042, 22.798], [7.736, 7.703, 23.341], [3.689, 7.946, 22.258], [3.654, 6.513, 15.038], [2.413, 1.331, 18.955], [6.782, 4.926, 25.531], [2.938, 0.863, 16.207], [0.502, 7.625, 23.812], [5.63, 9.967, 24.497], [4.265, 1.679, 19.675], [7.023, 8.394, 21.602], [7.543, 2.791, 23.598], [6.248, 6.263, 22.773], [9.457, 10.068, 20.871], [1.253, 8.652, 21.169], [2.121, 2.588, 23.432], [7.832, 6.157, 20.151], [2.874, 0.659, 23.26], [6.195, 7.995, 24.668], [10.016, 4.474, 19.375], [7.989, 4.081, 19.887], [4.008, 0.21, 21.562], [6.515, 0.38, 22.88], [4.755, 4.211, 23.534], [6.314, 1.386, 20.592], [3.643, 6.656, 25.059], [3.08, 4.168, 22.462], [7.89, 2.579, 18.427], [4.615, 8.624, 18.2], [8.678, 9.382, 23.959], [10.022, 0.916, 23.403], [1.299, 3.797, 21.042], [9.034, 2.512, 25.637], [1.352, 6.881, 15.89], [1.97, 5.75, 23.025], [4.59, 1.402, 24.084], [9.223, 2.123, 16.813], [7.406, 5.194, 17.176], [8.312, 1.04, 24.518], [4.512, 2.778, 17.923], [10.369, 9.438, 22.668], [8.436, 4.167, 24.732], [6.762, 4.034, 21.472], [4.938, 10.389, 19.053], [4.148, 2.823, 21.328], [2.593, 7.783, 23.815], [1.588, 9.714, 23.564], [2.429, 2.64, 17.315], [1.1, 10.068, 19.678], [0.984, 4.649, 19.751], [2.768, 7.393, 15.994], [7.262, 6.713, 17.19], [10.242, 8.668, 18.871], [7.028, 7.313, 15.754], [3.605, 10.372, 12.111], [6.704, 9.328, 14.225], [7.533, 9.593, 16.665], [1.985, 10.259, 15.784], [8.801, 3.458, 15.459], [5.729, 4.184, 17.521], [1.156, 6.109, 20.241], [1.966, 4.236, 18.67], [3.294, 7.2, 17.378], [8.509, 7.408, 17.783], [5.23, 4.677, 15.769], [1.78, 1.899, 12.369], [3.873, 4.907, 15.121], [5.976, 4.528, 19.264], [9.978, 0.25, 13.906], [2.833, 8.861, 15.462], [6.604, 8.936, 15.622], [5.22, 9.006, 16.309], [7.336, 9.603, 19.476], [6.034, 7.081, 18.02], [0.558, 2.6, 16.929]]}, "structure_after_r2SCAN": {"cell_angstrom": [10.5, 10.5, 31.0], "elements": "Si O O Si Si Si Si O O Si Si O Si O O O O O O Si O O Si O O O O Si O Si O Si O O O O O O Si O O O Si O Si O Si Si O Si O Si Si O O Si O O O O O O O Si O Si O O O O O O O O O O Hf O O O O O O Hf Hf O Hf Hf Hf Hf O Hf O O Hf Hf Hf O O O O O O Hf Hf O O O O O O O Hf O O Hf O O O O O Hf O Hf O O O O O O O Hf O Hf O Hf Hf O O O Hf O Hf Hf P P P O O O O O P O Ga O O O O O O P O Ga O P O O O O", "tags": "11100111110010101000110110011010100010101011100001110010100110110111010111121121121111111211121121112122112111212211122121112212122112112111221111111111111111111111111111", "positions_angstrom": [[0.504, 2.856, 12.613], [4.318, 4.314, 10.926], [3.129, 7.981, 11.601], [3.596, 3.694, 6.703], [5.059, 10.08, 8.523], [7.636, 4.788, 12.096], [0.464, 7.354, 14.677], [10.062, 9.733, 12.514], [0.701, 3.926, 13.859], [1.631, 7.363, 11.661], [6.963, 6.134, 8.29], [6.933, 4.547, 8.581], [9.849, 9.275, 11.013], [4.485, 0.013, 5.312], [6.349, 4.066, 12.753], [4.47, 0.942, 7.826], [0.557, 8.178, 10.781], [0.477, 1.61, 7.97], [4.698, 9.013, 7.375], [1.615, 8.083, 7.162], [4.083, 4.874, 13.543], [10.185, 5.737, 9.446], [4.222, 6.594, 6.656], [0.13, 3.786, 11.349], [7.987, 3.887, 10.79], [10.227, 4.294, 7.312], [6.672, 10.283, 8.689], [4.249, 9.118, 11.337], [1.178, 7.329, 13.242], [5.058, 1.201, 6.309], [8.83, 4.798, 13.135], [3.952, 9.093, 5.911], [9.998, 10.385, 9.812], [4.401, 7.62, 5.375], [2.312, 8.982, 5.952], [0.42, 6.954, 7.089], [10.239, 8.686, 15.188], [8.428, 6.353, 7.588], [4.331, 3.161, 9.722], [5.656, 6.439, 7.398], [9.799, 1.914, 13.043], [4.059, 3.789, 8.25], [3.294, 1.499, 11.854], [3.414, 1.938, 10.28], [7.248, 3.272, 9.49], [4.502, 2.638, 5.859], [7.608, 0.792, 7.79], [0.862, 3.185, 7.787], [8.03, 2.126, 8.662], [7.041, 7.698, 11.005], [3.139, 4.538, 15.838], [0.736, 4.812, 10.286], [9.959, 5.845, 7.828], [2.048, 3.235, 6.686], [8.372, 8.59, 10.922], [10.395, 0.1, 8.223], [6.742, 7.15, 9.516], [1.39, 3.783, 9.213], [3.802, 5.15, 6.054], [4.265, 9.612, 9.806], [4.346, 2.386, 12.733], [8.996, 0.065, 7.361], [10.1, 6.054, 14.992], [4.805, 3.888, 12.42], [0.916, 9.347, 7.962], [9.797, 4.578, 14.39], [5.839, 2.57, 9.85], [5.739, 8.506, 11.608], [6.688, 1.162, 6.474], [1.71, 5.849, 11.071], [2.917, 7.122, 7.57], [7.266, 6.342, 11.861], [1.76, 1.159, 21.314], [10.195, 0.873, 18.341], [9.939, 7.865, 21.8], [7.43, 0.688, 25.631], [9.115, 8.413, 19.968], [1.551, 0.252, 14.37], [9.359, 6.465, 23.991], [1.567, 10.095, 16.869], [9.611, 2.801, 20.908], [10.624, 4.424, 23.25], [9.816, 0.761, 15.683], [8.836, 1.245, 19.803], [9.99, 9.58, 16.996], [3.215, 9.263, 19.072], [3.338, 7.785, 20.527], [6.341, 6.278, 20.79], [0.758, 2.721, 22.189], [5.957, 6.265, 24.501], [4.357, 5.895, 20.903], [6.36, 2.731, 22.516], [5.424, 8.215, 19.974], [4.27, 9.856, 24.459], [6.252, 10.129, 20.886], [11.032, 6.384, 22.747], [8.296, 8.043, 23.285], [4.25, 8.268, 22.196], [3.928, 6.824, 14.865], [2.951, 1.667, 18.871], [7.342, 5.266, 25.475], [3.252, 1.2, 16.005], [1.062, 7.966, 23.755], [6.19, 10.307, 24.441], [4.821, 2.065, 19.566], [7.524, 8.712, 21.554], [8.103, 3.131, 23.541], [6.817, 6.588, 22.718], [10.001, 10.38, 20.844], [1.795, 8.987, 21.118], [2.681, 2.928, 23.376], [8.339, 6.498, 20.072], [3.434, 1.0, 23.203], [6.755, 8.335, 24.611], [10.536, 4.829, 19.372], [8.511, 4.412, 19.831], [4.548, 0.54, 21.518], [7.075, 0.72, 22.824], [5.315, 4.552, 23.478], [6.834, 1.732, 20.537], [4.203, 6.996, 25.003], [3.644, 4.508, 22.406], [8.44, 2.867, 18.436], [5.061, 9.017, 18.084], [9.238, 9.722, 23.902], [10.582, 1.256, 23.346], [1.851, 4.136, 20.986], [9.594, 2.852, 25.58], [1.697, 7.232, 15.838], [2.53, 6.091, 22.968], [5.15, 1.742, 24.027], [9.678, 2.382, 16.808], [7.778, 5.605, 16.944], [8.872, 1.38, 24.462], [4.98, 3.169, 17.82], [10.93, 9.775, 22.628], [8.996, 4.507, 24.676], [7.292, 4.388, 21.402], [5.456, 10.752, 18.971], [4.687, 3.152, 21.263], [3.153, 8.124, 23.759], [2.148, 10.055, 23.507], [2.867, 2.945, 17.225], [1.589, 10.416, 19.622], [1.517, 4.987, 19.7], [3.125, 7.741, 15.858], [7.679, 7.118, 17.044], [10.74, 8.945, 18.844], [7.471, 7.811, 15.643], [3.73, 10.457, 12.126], [7.374, 9.972, 14.283], [7.971, 9.982, 16.788], [2.332, 10.551, 15.621], [9.071, 3.687, 15.507], [6.133, 4.632, 17.412], [1.709, 6.444, 20.185], [2.459, 4.562, 18.596], [3.736, 7.601, 17.212], [8.942, 7.734, 17.693], [5.552, 5.079, 15.666], [1.827, 1.966, 12.313], [4.186, 5.236, 15.022], [6.515, 4.884, 19.162], [10.119, 0.343, 13.89], [3.23, 9.182, 15.27], [7.108, 9.454, 15.623], [5.671, 9.504, 16.195], [7.872, 9.956, 19.463], [6.445, 7.465, 17.875], [0.993, 2.934, 16.904]]}, "run_times": ["melt and quench of 2 cells with the learned potential PET-MAD, 64 runs (170 atoms): 2,056 to 5,456 s each on 4 vCPUs (AMD EPYC, Intel Xeon).", "r²SCAN relaxation, 127 runs (170 atoms): 117 to 1,226 s each on 16 vCPUs (AMD EPYC, Intel Xeon).", "HSE06 single point, 4 runs (170 atoms): 515 to 1,251 s each on 16 vCPUs (AMD EPYC, Intel Xeon)."]}